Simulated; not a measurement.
{"formula": "InSnMoO6", "space_group": "P4_2nm", "property": "dielectric response", "method": {"name": "r²SCAN+U (U = 2.7 eV on Mo) finite displacements for the vibrations and the Born charges, by forces and Berry phases, and HSE06 perturbation theory for the electronic permittivity, at 0 K, in its magnetic order", "program": "dft", "known_error": "In our tests of this method on magnetic insulators in which HSE06 gave a value, most of them with a U, the electronic permittivity was typically 5% from the measured one (12 crystals, whose mean errors reached 10%), and the static one typically 7% (15, many measured at room temperature, whose mean errors reached 21%), but no tested crystal had a moment on a 4d or 5d metal."}, "notes": ["Perturbation theory here doesn't take r²SCAN with spin, so the electronic permittivity is HSE06's, on the same structure.", "The indices and the reflectance, at normal incidence, hold well below the gap and above the vibrations, and the polarisability is by Clausius and Mossotti's relation. A single permittivity is a mean over directions, and the single index and the reflectance follow from the mean electronic permittivity. The principal indices are listed lowest first, and the birefringence is their spread.", "Tensors have x along a and y in the plane of a and b, and a Born tensor is that of the atom at its site's listed position, with a row for each direction of the field. An element's sites are numbered in the structure's order.", "The listed frequencies are harmonic, at Γ and transverse, with each degenerate set given once. Stability away from Γ wasn't calculated.", "The static permittivity is for a cell that keeps its shape, so it leaves out any part from a piezoelectric strain.", "The values leave out spin–orbit coupling.", "The remaining notes are on the crystal's structure and ground state.", "The gap in r²SCAN+U may be too narrow, but a U on Mo or W can also open a gap in a crystal that is really a metal.", "r²SCAN+U can choose the wrong magnetic order, or give one to a crystal that really has none.", "A U can give moments to a compound with one d electron that really has none, as it does the metal SrVO₃, and VO₂, whose ions really pair."], "values": {"static_permittivity": 28.0, "electronic_permittivity": 5.0, "ionic_permittivity": 23.0, "refractive_index": 2.24, "principal_refractive_indices": [2.189, 2.189, 2.328], "birefringence": 0.139, "reflectance_below_the_gap": 0.146, "electronic_polarisability_Å3_per_formula_unit": 14.8, "static_permittivity_tensor": [[33.4, 0, 0], [0, 33.4, 0], [0, 0, 17.1]], "electronic_permittivity_tensor": [[4.79, 0, 0], [0, 4.79, 0], [0, 0, 5.42]], "born_charges_e": [{"site": "In", "mean": 3.72, "tensor": [[3.65, -0.21, 0], [-0.21, 3.65, 0], [0, 0, 3.86]]}, {"site": "Sn", "mean": 4.74, "tensor": [[4.66, -0.24, 0], [-0.24, 4.66, 0], [0, 0, 4.92]]}, {"site": "Mo", "mean": 6.83, "tensor": [[6.71, -1.53, 0], [-1.53, 6.71, 0], [0, 0, 7.08]]}, {"site": "O1", "mean": -2.4, "tensor": [[-2.05, -0.65, 0.65], [-0.65, -2.05, 0.65], [0.67, 0.67, -3.08]]}, {"site": "O2", "mean": -2.46, "tensor": [[-2.24, -0.81, -0.69], [-0.81, -2.24, -0.69], [-0.77, -0.77, -2.9]]}, {"site": "O3", "mean": -2.79, "tensor": [[-3.22, -1.88, 0.2], [-1.88, -3.22, 0.2], [0.13, 0.13, -1.94]]}], "infrared_active_frequencies_cm-1": [98, 106, 166, 198, 230, 262, 276, 278, 298, 302, 385, 436, 456, 472, 489, 500, 562, 571, 592, 611, 690, 767], "permittivity_that_each_adds": [0.36, 2.42, 10.3, 0.68, 0.07, 0.96, 0.03, 1.94, 0.15, 0.19, 3.54, 0.14, 0.15, 0.49, 0.08, 0.52, 0.01, 0.02, 0.88, 0.03, 0.02, 0.0], "other_optical_frequencies_cm-1": [129, 132, 203, 224, 226, 253, 313, 375, 398, 482, 575, 591, 631, 690, 789], "highest_polar_longitudinal_frequency_cm-1": 770}, "structure": {"cell": {"a": 4.729, "c": 9.691}, "sites": [["In", "2a", 0, 0, 0], ["Sn", "2a", 0, 0, 0.3337], ["Mo", "2a", 0, 0, 0.666], ["O", "4c", 0.1852, 0.1852, 0.5061], ["O", "4c", 0.1961, 0.1961, 0.8237], ["O", "4c", 0.2116, 0.2116, 0.1742]], "relaxed_in": "r²SCAN+U (U = 2.7 eV on Mo)", "starting_structure": "a calculated one from the Alexandria database"}, "ground_state": {"method": "r²SCAN+U", "program": "dft", "energy_above_hull_meV_per_atom": 18, "magnetic_order": "antiferromagnetic"}, "notes_on_the_results": {"notes": ["Of the 23.0 that the ions add to the mean permittivity, 10.3 comes from the vibration at 166 cm⁻¹ (kinetic energy 71% O and 20% In), 3.54 from that at 385 cm⁻¹ (71% O and 24% Mo) and 2.42 from that at 106 cm⁻¹ (47% Sn and 39% Mo). The lowest vibration that adds 0.1 or more is at 98 cm⁻¹ (72% In and 20% Sn), and adds 0.36. The polar vibrations' mean frequency, weighted by what each adds and taken over inverse squares, is 178 cm⁻¹.", "The lowest optical vibration's kinetic energy is 72% In and 20% Sn, and the highest one's 100% O.", "For comparison, the crystal was relaxed again and calculated wholly in PBEsol, with a U of 4.38 eV on Mo. Its volume there is 0.1% larger. Its gap on the k-mesh is then 1.95 eV. That gives a mean electronic permittivity of 5.78 and a static one of 28.8, with the lowest vibration at 94 cm⁻¹. That relaxation, and any run in PBEsol with phonons or Berry phases, count in this record's times, but not in its values."]}, "run_times": {"this_property": ["r²SCAN+U finite-difference Γ-point phonons with their ground state (18 atoms, 64 k-points, spin-polarised): 3.9 min on 16 vCPUs (AMD EPYC).", "r²SCAN+U single point with Berry-phase polarisation, 7 runs (18 atoms, 108 k-points, spin-polarised): 34 to 48 s each on 4 vCPUs (AMD EPYC), summing to 5.0 min.", "r²SCAN+U single point with Berry-phase polarisation, 15 runs (18 atoms, 108 k-points, spin-polarised): 13 to 26 s each on 16 vCPUs (AMD EPYC), summing to 4.6 min.", "HSE06 single point (18 atoms, 18 k-points, spin-polarised): 1.8 min on 16 vCPUs (AMD EPYC).", "HSE06 DFPT permittivity and Born charges with their ground state (18 atoms, 18 k-points, further k-points of its own for the field's response, spin-polarised): 8.7 min on 16 vCPUs (AMD EPYC).", "PBEsol+U single point, 5 runs (18 atoms, spin-polarised): from 10 s (32 k-points, light settings) to 41 s (192 k-points) on 4 vCPUs (AMD EPYC), summing to 1.7 min.", "PBEsol+U search for the lowest filling of the orbitals, 2 runs (18 atoms, 18 k-points, spin-polarised, light settings): 12 to 67 s each on 4 vCPUs (AMD EPYC).", "PBEsol+U relaxation (18 atoms, 75 k-points, spin-polarised, 5 steps): 13 s on 16 vCPUs (AMD EPYC).", "PBEsol+U single point with band energies, 3 runs (18 atoms, 192 k-points, spin-polarised): from 18 s (bands at 20 k-points) to 22 s (bands at 41 k-points) on 16 vCPUs (AMD EPYC), summing to 62 s.", "PBEsol+U DFPT Γ-point phonons, permittivity and Born charges with their ground state (18 atoms, 64 k-points, further k-points of its own for the field's response, spin-polarised): 1.7 min on 16 vCPUs (AMD EPYC).", "Together these used 6.4 vCPU-hours."]}}